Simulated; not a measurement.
{"formula": "LaCu2Sn2", "space_group": "P2_1/m", "property": "electric field gradients and quadrupole couplings", "method": {"name": "r²SCAN", "program": "dft", "known_error": "In our tests on 74 crystals, 83 quadrupole couplings of various elements lay typically 10% from the measured ones, and within 25% four times in five, though small ones can be far off."}, "notes": ["The gradients are for atoms at rest. Vzz is the tensor's principal value of largest size. A coupling is the size of eQVzz/h, for the isotope's tabulated quadrupole moment Q (Stone, IAEA, INDC(NDS)-0833, 2021). A site's number counts its element's sites in the structure's order.", "Spin–orbit coupling is left out, which can move the gradients at and beside Sn. In our tests it moved some heavy elements' by next to nothing, and Bi's in Bi₂Se₃ by over half."], "caution": "Some of these results are doubtful; see the notes after them.", "values": {"sites": {"La": {"Vzz_1e21_V_per_m2": 4.17, "asymmetry": 0.02, "isotope": "139La", "quadrupole_coupling_size_MHz": 20.8, "highest_NQR_line_MHz": 4.46}, "Cu1": {"Vzz_1e21_V_per_m2": -0.49, "asymmetry": 0.02, "Vzz_axis": "along c (towards a neighbouring Sn)", "isotope": "63Cu", "quadrupole_coupling_size_MHz": 2.58, "highest_NQR_line_MHz": 1.29}, "Cu2": {"Vzz_1e21_V_per_m2": -1.07, "asymmetry": 0.15, "Vzz_axis": "along c", "isotope": "63Cu", "quadrupole_coupling_size_MHz": 5.67, "highest_NQR_line_MHz": 2.85}, "Sn1": {"Vzz_1e21_V_per_m2": 3.27, "asymmetry": 0.63}, "Sn2": {"Vzz_1e21_V_per_m2": -18.2, "asymmetry": 0.04}}}, "structure": {"cell": {"a": 4.518, "b": 4.496, "c": 10.569, "beta": 90.77}, "sites": [["La", "2e", 0.2423, 0.25, 0.2395], ["Cu", "2e", 0.2519, 0.25, 0.634], ["Cu", "2e", 0.7856, 0.25, 0.9998], ["Sn", "2e", 0.2761, 0.25, 0.8758], ["Sn", "2e", 0.7487, 0.25, 0.5002]], "relaxed_in": "r²SCAN", "starting_structure": "a calculated one from the Alexandria database"}, "ground_state": {"method": "r²SCAN", "program": "dft", "energy_above_hull_meV_per_atom": 0, "magnetic_order": "none"}, "notes_on_the_results": {"notes": ["At Cu1, a coarser mesh of k-points changes the gradient by 7%.", "By Löwdin's projections, Cu1's d orbitals hold 9.73 electrons, and dxy + dx²−y² − (dxz + dyz)/2 − dz² is 0.00, with z along the axis of Vzz; Cu2's d orbitals hold 9.74 electrons, and dxy + dx²−y² − (dxz + dyz)/2 − dz² is +0.01, with z along the axis of Vzz. These counts move charge from anions to cations, so they compare only between sites with like neighbours, and to about 0.03 electron. A positive imbalance makes Vzz more positive, but uneven p orbitals, which aren't counted, often outweigh it.", "At La, Sn1 and Sn2, a coarser mesh of k-points may change the gradient by up to a quarter, or by 0.04 × 10²¹ V/m² where it is small."]}, "run_times": {"this_property": ["r²SCAN single point with electric field gradients, 2 runs (10 atoms): 28 s (864 k-points) and 33 s (1,848 k-points) on 16 vCPUs.", "r²SCAN single point (10 atoms, 432 k-points): 25 s on 16 vCPUs (Intel Xeon).", "Together these used 23 vCPU-minutes."]}}